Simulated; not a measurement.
{"formula": "YCrSi2", "space_group": "Cmcm", "property": "magnetic ground state among collinear orders", "method": {"name": "r²SCAN", "program": "dft", "known_error": "On metals of V to Ni other than oxides and halides in our tests, it told rightly whether a magnet has a net moment or is an antiferromagnet in 82 of 96, made strong magnets' net moments 14% too large on average, and gave moments to 13 of 22 that have no magnetic order. Its competing phases and elements may have used any of our builds. Put on one zero, their energies agreed within 0.13 meV per atom in nine of ten, but about one magnetic run in fifty ended in another state."}, "notes": ["The moments are spins alone, and a site's is that within a sphere whose radius is about 0.4 of its atom's shortest bond.", "r²SCAN puts the magnetic metals Cr, Fe and Co too low in energy beside many of their compounds, so one that has been made can seem unstable, most of all where that element is among its competing phases.", "Plain r²SCAN's moments in the antiferromagnetic metals that we tested were about right where the measured ones are large, but 1 to 2 μB too high where those are about 2 μB or less. Plain r²SCAN also gives moments, small or large, to many metals that have no magnetic order."], "caution": "Some of these results are doubtful; see the notes after them.", "structure": {"cell": {"a": 4.013, "b": 17.446, "c": 4.049}, "sites": [["Y", "4c", 0, 0.0984, 0.25], ["Cr", "4c", 0, 0.7491, 0.25], ["Si", "4c", 0, 0.3322, 0.25], ["Si", "4c", 0, 0.4673, 0.25]], "relaxed_in": "r²SCAN", "starting_structure": "a guess, made by putting other elements into a known structure and scaling its cell"}, "values": {"magnetic_order": "antiferromagnetic", "kind_of_order_is_decided_in_this_method": true, "net_moment_μB_per_formula_unit": 0.0, "site_moments_μB": {"Cr": [2.88, -2.88]}, "list_of_orders": [{"order": "spins opposed in all of the Cr–Cr pairs at 2.87 Å, none at 4.04 Å and all at 8.84 Å", "energy_meV_per_magnetic_atom": -202}, {"order": "the ground state's order (spins opposed in all of the Cr–Cr pairs at 2.87 Å, none at 4.04 Å and none at 8.84 Å)", "energy_meV_per_magnetic_atom": -202}, {"order": "spins opposed in half of the Cr–Cr pairs at 2.87 Å, all at 4.04 Å and half at 8.84 Å", "energy_meV_per_magnetic_atom": -25}, {"order": "spins opposed in half of the Cr–Cr pairs at 2.87 Å, none at 4.04 Å and half at 8.84 Å", "energy_meV_per_magnetic_atom": -16.5}, {"order": "parallel spins", "energy_meV_per_magnetic_atom": 0}]}, "ground_state": {"method": "r²SCAN", "program": "dft", "energy_above_hull_meV_per_atom": 27}, "notes_on_the_results": {"notes": ["By their coarse meshes of k-points, the list's energies can be several meV off.", "The crystal's relaxation moved far from the starting structure.", "Spins are opposed in all of the Cr–Cr pairs at 2.85 Å and in none at 4.01 Å. The spins form alternating (100) layers, 2.0 Å apart.", "This is the lowest state found from nine collinear starts. The list's distances and energies, per Cr, are from rougher runs with fewer k-points, on the structure relaxed from parallel spins. With the two compared states relaxed and with the full k-points, this state lies 220 meV per Cr below parallel spins. The order that is lowest in the list ends 1.5 meV per Cr above this one. The list leaves out further states, from −5.4 up."]}}